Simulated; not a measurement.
{"formula": "KYO2", "space_group": "R-3m", "property": "electronic permittivity and Born charges", "method": {"name": "HSE06 perturbation theory, with the ions held, on the structure from r²SCAN", "program": "dft", "known_error": "In our tests of HSE06 on 19 crystals without moments, the electronic permittivity was typically 2% from the measured one, and at worst 35% too low."}, "notes": ["The indices and the reflectance, at normal incidence, hold well below the gap and above the vibrations, and the polarisability is by Clausius and Mossotti's relation. A single permittivity is a mean over directions, and the single index and the reflectance follow from the mean electronic permittivity. The principal indices are listed lowest first, and the birefringence is their spread.", "Tensors have x along a and y in the plane of a and b, and a Born tensor is that of the atom at its site's listed position, with a row for each direction of the field.", "The structure's stability wasn't tested in HSE06.", "The remaining notes are on the crystal's structure and ground state.", "The gap in r²SCAN is typically 20 to 30% too narrow, by our tests."], "structure": {"cell": {"a": 3.456, "c": 18.581}, "sites": [["K", "3a", 0, 0, 0], ["Y", "3b", 0, 0, 0.5], ["O", "6c", 0, 0, 0.2288]], "relaxed_in": "r²SCAN", "starting_structure": "a calculated one from the Materials Project"}, "values": {"electronic_permittivity": 3.19, "refractive_index": 1.79, "principal_refractive_indices": [1.707, 1.826, 1.826], "birefringence": 0.119, "reflectance_below_the_gap": 0.08, "electronic_polarisability_Å3_per_formula_unit": 6.46, "electronic_permittivity_tensor": [[3.33, 0, 0], [0, 3.33, 0], [0, 0, 2.91]], "born_charges_e": [{"site": "K", "mean": 1.19, "tensor": [[1.04, 0, 0], [0, 1.04, 0], [0, 0, 1.5]]}, {"site": "Y", "mean": 3.49, "tensor": [[4.03, 0, 0], [0, 4.03, 0], [0, 0, 2.39]]}, {"site": "O", "mean": -2.34, "tensor": [[-2.54, 0, 0], [0, -2.54, 0], [0, 0, -1.95]]}]}, "ground_state": {"method": "r²SCAN", "program": "dft", "energy_above_hull_meV_per_atom": 0, "magnetic_order": "none"}, "run_times": {"this_property": ["HSE06 single point (4 atoms, 49 k-points): 4 s on 16 vCPUs (AMD EPYC).", "HSE06 DFPT permittivity and Born charges with their ground state (4 atoms, 49 k-points, further k-points of its own for the field's response): 13 s on 16 vCPUs (AMD EPYC).", "Together these used 4.5 vCPU-minutes."]}}